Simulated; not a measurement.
{"formula": "Sn3As4", "space_group": "P-43m", "property": "orbital make-up of the electronic states", "method": {"name": "r²SCAN+rVV10, with Löwdin's projections of the states", "program": "our DFT code", "known_error": "In our tests on 61 crystals, our DFT code and VASP agreed within 0.05 eV on a centre and 1 point on a share nine times in ten, but another choice of orbitals often changes a share by 10 to 60% of itself, and typically moves a centre by 0.1 eV, or by 0.3 for an early metal's d and 0.7 for a metal's p."}, "notes": ["Our DFT code projects the states on free atoms' orbitals, made orthogonal by Löwdin's method, and our own script averages over energy, so counts and shares are approximate.", "A shell's centre is the mean energy of the middle 80% of its filled states, over all its element's atoms, and its marks are the means around their 10% and 90% points. Its count includes its share of the bonds, so a formally empty shell has one too.", "Energies are from the valence-band top, and states are counted down to −17 eV. A shell may have gaps between its marks, so its centre is a mean and needn't be a level. Weight in a distant band can pull a mark far out, and the centre too.", "The shares of the highest filled and the lowest empty state are means over any states that are degenerate with them. Those within 0.3 eV can differ, since a flatter band nearby can outweigh that state.", "The rest of the states lies in shells that aren't named, such as most elements' outer s, or in no orbital, as between the atoms.", "These states are calculated without spin–orbit coupling, which would split Sn 5p."], "caution": "The crystal's structure or ground state is in some doubt; see the notes after the results.", "values": {"filled_shells": {"Sn 5s": {"electrons_per_atom": 1.3, "centre_eV": -7.5, "lower_mark_eV": -11.8, "upper_mark_eV": -4.3}, "Sn 5p": {"electrons_per_atom": 2.3, "centre_eV": null, "lower_mark_eV": null, "upper_mark_eV": -0.9}, "As 4s": {"electrons_per_atom": 1.7, "centre_eV": -10.17, "lower_mark_eV": -11.9, "upper_mark_eV": -3.8}, "As 4p": {"electrons_per_atom": 3.5, "centre_eV": -2.53, "lower_mark_eV": -6.3, "upper_mark_eV": -0.6}}, "shares_within_0.3_eV_of_the_valence_band_top_percent": {"As 4p": 70, "Sn 5p": 19, "As 4s": 8, "Sn 5s": 1, "the rest": 2}, "shares_within_0.3_eV_of_the_conduction_band_bottom_percent": {"As 4p": 49, "Sn 5s": 29, "Sn 5p": 10, "As 4s": 5, "the rest": 7}, "shares_of_the_highest_filled_state_percent": {"As 4p": 71, "Sn 5p": 17, "As 4s": 9, "the rest": 2}, "shares_of_the_lowest_empty_state_percent": {"As 4p": 44, "Sn 5s": 36, "As 4s": 17, "the rest": 3}}, "structure": {"cell": {"a": 5.777}, "sites": [["Sn", "3c", 0, 0.5, 0.5], ["As", "4e", 0.2141, 0.2141, 0.2141]], "relaxed_in": "r²SCAN+rVV10", "starting_structure": "a calculated one from the Materials Project"}, "ground_state": {"method": "r²SCAN+rVV10", "program": "our DFT code", "energy_above_hull_meV_per_atom": 14, "magnetic_order": "none"}, "notes_on_the_results": {"notes": ["Part of Sn 5p lies far down, among the s bands, which pull its lower mark down to −10.9 eV, and can pull its centre too, which comes out at −3.80 eV, so neither is given as a value.", "The remaining notes are on the crystal's structure and ground state.", "At its size, the gap in r²SCAN+rVV10 is typically 20 to 40% too narrow, by our tests, and can be under half the real one."]}, "run_times": {"this_property": ["Our DFT code, r²SCAN+rVV10 single point with density of states (7 atoms, 5×5×5 k-mesh, 10×10×10 k-mesh for the density of states): 9 s on 16 vCPUs (AMD EPYC)."]}}